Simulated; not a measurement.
{"series": "On InF₃(01-12), GaL₃ hands one L to one In atom, and leaves with one of the surface's halogen atoms", "what_changes": "the ligand L", "about": "These values are gathered from the members' own records, and the series may have further members that aren't given here. A pair of members is compared in the methods that have both. The methods disagree on it if two put it in opposite orders, each by more than any stated margin, and it's otherwise too close to tell if one is within that margin. Signs are counted likewise. A percentage is null where the mean size is within the margin. Agreement between methods doesn't show that they're right.", "quantities": [{"quantity": "the largest rise on the whole way from the reactants to the products, any desorption included, in eV", "methods_and_checks": ["A model of a step in thermal atomic layer etching. Materials and reagents are varied systematically, so this pair needn't be a known or workable etch. A star marks what is bound to the surface. Each gas is the one written molecule, though some would condense or form dimers, as those of Al and Ga do strongly. Plane-wave PAW DFT on slabs in the DFT code, with no zero-point terms. A learned potential proposed the structures, r²SCAN+rVV10 converged them, and any other method is a single point on those. This sort missed our check against the temperatures at which chlorosilanes begin to exchange Cl for F on fluoride powders, which tests only an order. Over 14 cases, the path's highest point over the free reagent in r²SCAN+rVV10 put 16 of 22 like pairs (73%) in the measured order, where the mark was 75% and chance gives 50%. No other reagent or sort of surface was tested. Si(CH₃)₄, which doesn't react, lay above SiCl₄ on 5 of the 5 fluorides that have both values, where the mark was 5 of 6. No single step's measured barrier was found. RPBE has no dispersion term, so can put a state that dispersion binds, as it does a large adsorbed molecule, far too high. The methods' agreement is therefore also counted without it. A search with twice the effort and another seed led DFT to a highest saddle or a product over 0.1 eV lower in 8 of 28 repeated cases (by up to 1.19 eV), and to another sort of outcome in 3. On bare oxides alone, it found a lower one in 4 of 7. "]}, {"quantity": "the saddle's energy from the gas, in eV", "methods_and_checks": ["A model of a step in thermal atomic layer etching. Materials and reagents are varied systematically, so this pair needn't be a known or workable etch. A star marks what is bound to the surface. Each gas is the one written molecule, though some would condense or form dimers, as those of Al and Ga do strongly. Plane-wave PAW DFT on slabs in the DFT code, with no zero-point terms. A learned potential proposed the structures, r²SCAN+rVV10 converged them, and any other method is a single point on those. This sort missed our check against the temperatures at which chlorosilanes begin to exchange Cl for F on fluoride powders, which tests only an order. Over 14 cases, the path's highest point over the free reagent in r²SCAN+rVV10 put 16 of 22 like pairs (73%) in the measured order, where the mark was 75% and chance gives 50%. No other reagent or sort of surface was tested. Si(CH₃)₄, which doesn't react, lay above SiCl₄ on 5 of the 5 fluorides that have both values, where the mark was 5 of 6. No single step's measured barrier was found. RPBE has no dispersion term, so can put a state that dispersion binds, as it does a large adsorbed molecule, far too high. The methods' agreement is therefore also counted without it. A search with twice the effort and another seed led DFT to a highest saddle or a product over 0.1 eV lower in 8 of 28 repeated cases (by up to 1.19 eV), and to another sort of outcome in 3. On bare oxides alone, it found a lower one in 4 of 7. "], "members": [{"member": "CH₃", "note": "F* + Ga(CH₃)₃ → CH₃* + GaF(CH₃)₂. Ga goes to a bridging F that isn't bonded to that In atom. The Ga–F bond is already made at the path's start, and its forming may have a barrier. In r²SCAN+rVV10 this path's own products lie 0.9 eV above the saddle. No path was converged up to one of its minima, so a higher saddle may lie there. Its own record lists a doubt. Its saddle is very loose, or another motion's.", "r²SCAN+rVV10": -0.57, "HSE06-D3(BJ)": -0.55, "rev-vdW-DF2": -0.64, "RPBE": 0.3, "ωB97M-V": -0.49}, {"member": "Cl", "note": "F* + GaCl₃ → Cl* + GaFCl₂. Ga goes to a bridging F of the same In atom. The Ga–F bond is already made at the path's start, and its forming may have a barrier. In r²SCAN+rVV10 this path's own products lie 1.1 eV above the saddle. No path was converged up to one of its minima, so a higher saddle may lie there. Its own record lists a doubt.", "r²SCAN+rVV10": -1.07, "HSE06-D3(BJ)": -0.85, "rev-vdW-DF2": -0.72, "RPBE": 0.52, "ωB97M-V": -0.97}, {"member": "NMe₂", "note": "F* + Ga(NMe₂)₃ → NMe₂* + GaF(NMe₂)₂. NMe₂ is dimethylamide. Ga goes to a bridging F that isn't bonded to that In atom. The Ga–F bond is already made at the path's start, and its forming may have a barrier. In r²SCAN+rVV10 this path's own products lie 2.6 eV above the saddle. In r²SCAN+rVV10 another proposed path, which the kept run didn't follow, has a saddle 1.4 eV lower. The gap all but closes on the way. Its path's highest saddle is another motion's."}], "agreement": {"margin": 0.03, "all methods but RPBE": {"on_each_member's_sign": {"agree": 2, "disagree": 0}, "on_each_pair's_order": {"agree": 1, "disagree": 0}}, "all methods": {"on_each_member's_sign": {"agree": 0, "disagree": 2}, "on_each_pair's_order": {"agree": 0, "disagree": 1}}, "HSE06-D3(BJ) against r²SCAN+rVV10": {"on_each_member's_sign": {"agree": 2, "disagree": 0}, "on_each_pair's_order": {"agree": 1, "disagree": 0}, "mean_difference": 0.12, "mean_absolute_difference_as_percent_of_the_mean_size": 14.6, "mean_absolute_difference_in_changes_between_members_as_percent_of_their_mean_size": 40.0}, "rev-vdW-DF2 against r²SCAN+rVV10": {"on_each_member's_sign": {"agree": 2, "disagree": 0}, "on_each_pair's_order": {"agree": 1, "disagree": 0}, "mean_difference": 0.14, "mean_absolute_difference_as_percent_of_the_mean_size": 25.6, "mean_absolute_difference_in_changes_between_members_as_percent_of_their_mean_size": 84.0}, "ωB97M-V against r²SCAN+rVV10": {"on_each_member's_sign": {"agree": 2, "disagree": 0}, "on_each_pair's_order": {"agree": 1, "disagree": 0}, "mean_difference": 0.09, "mean_absolute_difference_as_percent_of_the_mean_size": 11.0, "mean_absolute_difference_in_changes_between_members_as_percent_of_their_mean_size": 4.0}, "RPBE against r²SCAN+rVV10": {"on_each_member's_sign": {"agree": 0, "disagree": 2}, "on_each_pair's_order": {"agree": 0, "disagree": 1}, "mean_difference": 1.23, "mean_absolute_difference_as_percent_of_the_mean_size": 150.0, "mean_absolute_difference_in_changes_between_members_as_percent_of_their_mean_size": 144.0}}}, {"quantity": "the adsorption energy, in eV", "methods_and_checks": ["A model of a step in thermal atomic layer etching. Materials and reagents are varied systematically, so this pair needn't be a known or workable etch. A star marks what is bound to the surface. Each gas is the one written molecule, though some would condense or form dimers, as those of Al and Ga do strongly. Plane-wave PAW DFT on slabs in the DFT code, with no zero-point terms. A learned potential proposed the structures, r²SCAN+rVV10 converged them, and any other method is a single point on those. This sort missed our check against the temperatures at which chlorosilanes begin to exchange Cl for F on fluoride powders, which tests only an order. Over 14 cases, the path's highest point over the free reagent in r²SCAN+rVV10 put 16 of 22 like pairs (73%) in the measured order, where the mark was 75% and chance gives 50%. No other reagent or sort of surface was tested. Si(CH₃)₄, which doesn't react, lay above SiCl₄ on 5 of the 5 fluorides that have both values, where the mark was 5 of 6. No single step's measured barrier was found. RPBE has no dispersion term, so can put a state that dispersion binds, as it does a large adsorbed molecule, far too high. The methods' agreement is therefore also counted without it. A search with twice the effort and another seed led DFT to a highest saddle or a product over 0.1 eV lower in 8 of 28 repeated cases (by up to 1.19 eV), and to another sort of outcome in 3. On bare oxides alone, it found a lower one in 4 of 7. "], "members": [{"member": "CH₃", "note": "F* + Ga(CH₃)₃ → CH₃* + GaF(CH₃)₂. The gas is bound as an adduct, by its Ga to the surface's F. A ligand has all but passed to the surface. Its own record lists a doubt.", "r²SCAN+rVV10": -1.39, "HSE06-D3(BJ)": -1.32, "rev-vdW-DF2": -1.27, "RPBE": -0.41, "ωB97M-V": -1.28}, {"member": "Cl", "note": "F* + GaCl₃ → Cl* + GaFCl₂. The gas is bound as an adduct, by its Ga to the surface's F. Its own record lists a doubt.", "r²SCAN+rVV10": -1.81, "HSE06-D3(BJ)": -1.7, "rev-vdW-DF2": -1.47, "RPBE": -0.57, "ωB97M-V": -1.71}, {"member": "NMe₂", "note": "F* + Ga(NMe₂)₃ → NMe₂* + GaF(NMe₂)₂. NMe₂ is dimethylamide. The gas is bound as an adduct, by its Ga to the surface's F. The gap all but closes on the way. Its own record lists a doubt.", "r²SCAN+rVV10": -3.05, "HSE06-D3(BJ)": -2.92, "rev-vdW-DF2": -2.76, "RPBE": -1.01}], "agreement": {"margin": 0.03, "all methods but RPBE": {"on_each_member's_sign": {"agree": 3, "disagree": 0}, "on_each_pair's_order": {"agree": 3, "disagree": 0}}, "all methods": {"on_each_member's_sign": {"agree": 3, "disagree": 0}, "on_each_pair's_order": {"agree": 3, "disagree": 0}}, "HSE06-D3(BJ) against r²SCAN+rVV10": {"on_each_member's_sign": {"agree": 3, "disagree": 0}, "on_each_pair's_order": {"agree": 3, "disagree": 0}, "mean_difference": 0.103, "mean_absolute_difference_as_percent_of_the_mean_size": 5.0, "mean_absolute_difference_in_changes_between_members_as_percent_of_their_mean_size": 3.6}, "rev-vdW-DF2 against r²SCAN+rVV10": {"on_each_member's_sign": {"agree": 3, "disagree": 0}, "on_each_pair's_order": {"agree": 3, "disagree": 0}, "mean_difference": 0.25, "mean_absolute_difference_as_percent_of_the_mean_size": 12.0, "mean_absolute_difference_in_changes_between_members_as_percent_of_their_mean_size": 13.3}, "ωB97M-V against r²SCAN+rVV10": {"on_each_member's_sign": {"agree": 2, "disagree": 0}, "on_each_pair's_order": {"agree": 1, "disagree": 0}, "mean_difference": 0.105, "mean_absolute_difference_as_percent_of_the_mean_size": 6.6, "mean_absolute_difference_in_changes_between_members_as_percent_of_their_mean_size": 2.4}, "RPBE against r²SCAN+rVV10": {"on_each_member's_sign": {"agree": 3, "disagree": 0}, "on_each_pair's_order": {"agree": 3, "disagree": 0}, "mean_difference": 1.42, "mean_absolute_difference_as_percent_of_the_mean_size": 68.2, "mean_absolute_difference_in_changes_between_members_as_percent_of_their_mean_size": 63.9}}}, {"quantity": "the reaction energy, in eV", "methods_and_checks": ["A model of a step in thermal atomic layer etching. Materials and reagents are varied systematically, so this pair needn't be a known or workable etch. A star marks what is bound to the surface. Each gas is the one written molecule, though some would condense or form dimers, as those of Al and Ga do strongly. Plane-wave PAW DFT on slabs in the DFT code, with no zero-point terms. A learned potential proposed the structures, r²SCAN+rVV10 converged them, and any other method is a single point on those. This sort missed our check against the temperatures at which chlorosilanes begin to exchange Cl for F on fluoride powders, which tests only an order. Over 14 cases, the path's highest point over the free reagent in r²SCAN+rVV10 put 16 of 22 like pairs (73%) in the measured order, where the mark was 75% and chance gives 50%. No other reagent or sort of surface was tested. Si(CH₃)₄, which doesn't react, lay above SiCl₄ on 5 of the 5 fluorides that have both values, where the mark was 5 of 6. No single step's measured barrier was found. RPBE has no dispersion term, so can put a state that dispersion binds, as it does a large adsorbed molecule, far too high. The methods' agreement is therefore also counted without it. A search with twice the effort and another seed led DFT to a highest saddle or a product over 0.1 eV lower in 8 of 28 repeated cases (by up to 1.19 eV), and to another sort of outcome in 3. On bare oxides alone, it found a lower one in 4 of 7. "], "members": [{"member": "CH₃", "note": "F* + Ga(CH₃)₃ → CH₃* + GaF(CH₃)₂. Its own record lists a doubt.", "r²SCAN+rVV10": 0.28, "HSE06-D3(BJ)": 0.19, "rev-vdW-DF2": -0.01, "RPBE": 0.06, "ωB97M-V": 0.28}, {"member": "Cl", "note": "F* + GaCl₃ → Cl* + GaFCl₂. Its own record lists a doubt.", "r²SCAN+rVV10": 0.03, "HSE06-D3(BJ)": -0.01, "rev-vdW-DF2": -0.01, "RPBE": 0.12, "ωB97M-V": 0.03}, {"member": "NMe₂", "note": "F* + Ga(NMe₂)₃ → NMe₂* + GaF(NMe₂)₂. NMe₂ is dimethylamide. The gap all but closes on the way. The surface after is in the lowest form that was found with the ligand on that atom, and not the path's own. Its own record lists a doubt.", "r²SCAN+rVV10": -0.45, "rev-vdW-DF2": -0.51, "RPBE": -0.1, "HSE06-D3(BJ)": -0.47, "ωB97M-V": -0.44}], "agreement": {"margin": 0.03, "all methods but RPBE": {"on_each_member's_sign": {"agree": 1, "disagree": 0, "too_close_to_tell": 2}, "on_each_pair's_order": {"agree": 2, "disagree": 0, "too_close_to_tell": 1}}, "all methods": {"on_each_member's_sign": {"agree": 1, "disagree": 0, "too_close_to_tell": 2}, "on_each_pair's_order": {"agree": 2, "disagree": 1}}, "HSE06-D3(BJ) against r²SCAN+rVV10": {"on_each_member's_sign": {"agree": 2, "disagree": 0, "too_close_to_tell": 1}, "on_each_pair's_order": {"agree": 3, "disagree": 0}, "mean_difference": -0.05, "mean_absolute_difference_as_percent_of_the_mean_size": 19.7, "mean_absolute_difference_in_changes_between_members_as_percent_of_their_mean_size": 9.6}, "rev-vdW-DF2 against r²SCAN+rVV10": {"on_each_member's_sign": {"agree": 1, "disagree": 0, "too_close_to_tell": 2}, "on_each_pair's_order": {"agree": 2, "disagree": 0, "too_close_to_tell": 1}, "mean_difference": -0.13, "mean_absolute_difference_as_percent_of_the_mean_size": 51.3, "mean_absolute_difference_in_changes_between_members_as_percent_of_their_mean_size": 34.2}, "ωB97M-V against r²SCAN+rVV10": {"on_each_member's_sign": {"agree": 2, "disagree": 0, "too_close_to_tell": 1}, "on_each_pair's_order": {"agree": 3, "disagree": 0}, "mean_difference": 0.00333, "mean_absolute_difference_as_percent_of_the_mean_size": 1.3, "mean_absolute_difference_in_changes_between_members_as_percent_of_their_mean_size": 1.4}, "RPBE against r²SCAN+rVV10": {"on_each_member's_sign": {"agree": 2, "disagree": 0, "too_close_to_tell": 1}, "on_each_pair's_order": {"agree": 2, "disagree": 1}, "mean_difference": 0.0733, "mean_absolute_difference_as_percent_of_the_mean_size": 86.8, "mean_absolute_difference_in_changes_between_members_as_percent_of_their_mean_size": 78.1}}}]}